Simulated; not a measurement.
{"formula": "Ag2SnGeS4", "space_group": "Ama2", "property": "relaxed structure and formation energy", "method": {"name": "r²SCAN", "program": "dft", "known_error": "On compounds other than oxides and halides in our tests, it missed measured formation enthalpies by 0.06 eV per atom and volumes by 1.6% on average. Its competing phases and elements may have used any of our builds. Put on one zero, their energies agreed within 0.13 meV per atom in nine of ten, but about one magnetic run in fifty ended in another state."}, "notes": ["A learned potential took the relaxation's first steps, and DFT finished it. No distortion of lower symmetry was looked for, except any that an order of spins or orbitals brings, so the crystal may be unstable against one.", "The values with spin–orbit coupling rest on a further run, with no atom moved. All the others leave it out.", "The hull is built from a list of measured and predicted phases of these elements, in the same method. Most of those were relaxed by a learned potential and then loosely by DFT, which in a few left the potential's cell as it was.", "In our tests the cohesive energies of 22 transition metals missed by 0.4 eV per atom on average, and a compound carries its elements' errors in proportion.", "A label such as S1 counts that element's sites, in the structure's order.", "Our list of phases has no other structure of this formula, so none was compared.", "r²SCAN puts Cu's and Ag's filled d levels too high, so such a compound's gap is typically 0.6 to 1.1 eV too narrow, and can close."], "structure": {"cell": {"a": 10.062, "b": 10.316, "c": 7.076}, "sites": [["Ag", "8c", 0.0923, 0.1215, 0], ["Sn", "4a", 0, 0, 0.4885], ["Ge", "4b", 0.25, 0.3051, 0.4172], ["S", "4b", 0.25, 0.1204, 0.5774], ["S", "4b", 0.25, 0.4626, 0.6288], ["S", "8c", 0.0644, 0.312, 0.2408]], "relaxed_in": "r²SCAN", "before_relaxation": {"source": "a calculated one from the Open Quantum Materials Database", "space_group": "Ama2", "cell": {"a": 10.117, "b": 10.42, "c": 7.082}, "sites": [["Ag", "8c", 0.0925, 0.1217, 0], ["Sn", "4a", 0, 0, 0.4844], ["Ge", "4b", 0.25, 0.3051, 0.4165], ["S", "4b", 0.25, 0.1203, 0.577], ["S", "4b", 0.25, 0.4634, 0.6297], ["S", "8c", 0.0632, 0.3119, 0.2394]]}}, "values": {"formation_energy_eV_per_atom": -0.332, "energy_above_hull_meV_per_atom": 15, "cohesive_energy_eV_per_atom": 3.42, "band_gap_eV": 1.86, "gap_is_direct": false, "least_direct_gap_eV": 1.87, "density_g_per_cm3": 4.84, "volume_Å3_per_atom": 22.95, "magnetic_order": "none", "formation_energy_with_spin_orbit_eV_per_atom": -0.328, "band_gap_with_spin_orbit_eV": 1.83, "least_direct_gap_with_spin_orbit_eV": 1.83, "dimensions_of_bonding": 3, "is_polar": true, "nearest_neighbours_Å": {"Ge–S": 2.21, "Ag–S": 2.46, "Sn–S": 2.71}, "neighbours": {"Ag": "4 S (3 at 2.46 to 2.62 and 1 at 3.39 Å) and 2 Ag at 3.12 and 3.17 Å [AgS₄, with angles of 70 to 149°; 2 more S at 3.67 to 3.69 Å]", "Sn": "4 S (2 at 2.71 and 2 at 2.88 Å) [SnS₄, all to one side, with angles of 76, 87, 98 and 155°]", "Ge": "4 S (1 at 2.21, 1 at 2.22 and 2 at 2.25 Å) [GeS₄ tetrahedron]", "S1": "1 Ge at 2.22 Å, 2 Sn at 2.88 Å and 2 Ag at 3.39 Å", "S2": "1 Ge at 2.21 Å and 2 Ag at 2.46 Å", "S3": "1 Ge at 2.25 Å, 2 Ag at 2.51 and 2.62 Å and 1 Sn at 2.71 Å"}, "shortest_distances_of_other_pairs_Å": {"Ag–Ge": 3.57, "Ag–Sn": 3.79}, "lowest_mixture_of_other_formulas": [{"formula": "Ag2GeS3", "space_group": "Cc", "share_of_atoms": 0.75, "formation_energy_eV_per_atom": -0.301, "structure_is_from": "our own calculations"}, {"formula": "SnS", "space_group": "Pnma", "share_of_atoms": 0.25, "formation_energy_eV_per_atom": -0.488, "structure_is_from": "the Materials Project"}], "energy_above_that_mixture_meV_per_atom": 15}, "notes_on_the_results": {"notes": ["Through its 4 S, Ag shares edges with 1 Ag and 1 Sn, and corners with 2 Ag (Ag–S–Ag 138°), 2 Sn and 4 Ge. Through its 4 S, Sn shares edges with 2 Ag, and corners with 4 Ag, 2 Sn (Sn–S–Sn 122°) and 4 Ge. Through its 4 S, Ge shares corners with 8 Ag and 4 Sn.", "The formation energy is relative to fcc Ag, grey Sn, diamond Ge and orthorhombic S₈.", "No moments survive from a start with parallel spins.", "The band gap is indirect, from a point near k = (0, 0, 0.67) to a point near k = (0, 0, 0.58). At their nearest, the two edges' k-points lie 0.07 Å⁻¹ apart. The least direct gap lies at a point near k = (0, 0, 0.67). Here k is in the reciprocal axes of the conventional cell."]}, "run_times": {"relaxation_and_ground_state": ["The learned potential PET-MAD, first guess at the structure, which DFT may not use (16 atoms): 12 s on 4 vCPUs (AMD EPYC).", "r²SCAN single point, 3 runs (16 atoms): from 12 s (18 k-points) to 26 s (108 k-points) on 4 vCPUs (AMD EPYC), summing to 60 s.", "r²SCAN relaxation (16 atoms, 32 k-points, 7 steps): 26 s on 4 vCPUs (AMD EPYC).", "r²SCAN single point with band energies, 2 runs (16 atoms, 32 k-points): 12 s (bands at 55 k-points) and 14 s (bands at 43 k-points) on 16 vCPUs (AMD EPYC).", "r²SCAN single point with band energies (16 atoms, 32 k-points, bands at 7 k-points): 17 s on 4 vCPUs (AMD EPYC).", "r²SCAN+SOC single point with band energies (16 atoms, 18 k-points, bands at 13 k-points): 21 s on 16 vCPUs (AMD EPYC).", "Together these used 20 vCPU-minutes."]}}